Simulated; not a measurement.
{"formula": "ZrRh3", "space_group": "Pm-3m", "property": "sound speeds, the Debye temperature, and rough estimates of the thermal conductivity", "method": {"name": "Christoffel's equation for sound, starting from the crystal as relaxed in r²SCAN", "program": "dft", "run_in": "r²SCAN", "by_quantity": ["Debye temperature, longitudinal speed of sound, transverse speed of sound: r²SCAN, from the elastic constants"], "in_general": "The elastic constants, from strained cells in the ground state's own method, give the speeds and the Debye temperature. Cahill's model gives the conductivity of a glass, and Slack's formula a rough one for the crystal, with no scattering calculated and the anharmonicity guessed from Poisson's ratio. In our test on 51 measured crystals, with r²SCAN's elastic constants, Slack's was typically off by a factor of 2.6, either way. The ground state's own program gives the stresses. Our own scripts fit the elastic constants to them, and apply the published formulas."}, "structure": {"cell": {"a": 3.93}, "sites": [["Zr", "1a", 0, 0, 0], ["Rh", "3c", 0, 0.5, 0.5]], "relaxed_in": "r²SCAN", "starting_structure": "a measured one from the Crystallography Open Database"}, "values": {"longitudinal_sound_speed_of_a_polycrystal_in_km/s": 5.98, "shear_sound_speed_of_a_polycrystal_in_km/s": 3.32, "Debye_mean_of_the_sound_speeds_in_km/s": 3.67, "highest_sound_speed_in_any_direction_in_km/s": 6.28, "lowest_sound_speed_in_any_direction_in_km/s": 2.8, "acoustic_impedance_of_a_polycrystal_in_MRayl": 65.4, "Debye_temperature_from_the_elastic_constants_in_K": 442, "least_lattice_thermal_conductivity_at_300_K_by_Cahill's_model_in_W/(m_K)": 0.99, "lattice_thermal_conductivity_at_300_K_by_Slack's_formula_in_W/(m_K)": null}, "notes_on_the_results": {"notes": ["Sound, from the elastic constants by the DFT code's r²SCAN: in a polycrystal 5.98 km/s lengthwise and 3.32 in shear, from a bulk modulus of 230 GPa, a shear modulus of 121 GPa and a density of 10.95 g/cm³. Its acoustic impedance is 65.4 MRayl.", "The three waves' speeds in km/s are 5.61, 3.71 and 3.71 along a. Over all directions they range from 2.80 to 6.28.", "Debye temperature: 442 K, from a mean speed of 3.67 km/s, which is over the single crystal's directions and weights the slowest waves most.", "Cahill's model gives 0.99 W/(m K) at 300 K for the conductivity that its lattice would have as a glass, which is roughly the least that it could have.", "In r²SCAN it is a metal, whose electrons carry and scatter heat, so Slack's estimate is left out."]}, "run_times": {"this_calculation": ["r²SCAN relaxation in a fixed cell for the elastic constants, 2 runs (4 atoms, 19×19×19 k-mesh, 1 step): 14 to 15 s each on 16 vCPUs (AMD EPYC)."]}}